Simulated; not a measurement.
{"property": "capture of carriers at a defect's level", "host": "4H-SiC", "formula": "SiC", "space_group": "P6_3mc", "defect": "Al on a site of Si next to Cl on a site of C", "symbol": "Al_Si–Cl_C", "level": "(0/-1)", "lies_on": "the hexagonal site of C and the quasi-cubic site of Si", "series": ["Capture at the levels of Al_Si–Cl_C in 4H-SiC", "Capture at the (0/-1) level of Al_Si in 4H-SiC, alone and with a neighbouring defect", "Capture at the (0/-1) level of Cl_C in 4H-SiC, alone and with a neighbouring defect"], "method": "Every value is calculated by DFT, and not measured, in our plane-wave PAW DFT code. Each is under its method's name: the screened hybrid HSE06; DD-r²SCAN, which is r²SCAN with a share of 1/ε∞ = 0.151 of unscreened exact exchange; the middle-range hybrid HISS; or plain r²SCAN, whose gap is too narrow. The cell has 160 sites, on r²SCAN's lattice, with a shifted 2×2×2 k-mesh and smooth cutoffs centred on 390 eV (HSE06, DD-r²SCAN, HISS and r²SCAN). Each charge's start came from a search of many sites, shapes and spins in r²SCAN and HSE06, on an earlier build. HSE06 relaxed those starts. To find two states that a downhill path joins, one charge's structure is then given the other charge and relaxed. Each method relaxed both states at those spins, and followed each along the line through the minima, with closed shells kept unpolarised. Lower electronic states were searched for at both minima's structures, and not at the other points. The points take a looser SCF tolerance than the default, which moved a test's energy by under 0.2 meV. Where the carrier leaves its orbital on the defect, the difference of the two curves is extended as a straight line. Levels have Kumagai and Oba's correction (Phys. Rev. B 89, 195205), and count from that method's own band edges. The ions beyond the cell are added, as a second vibration that a point charge displaces, to the relaxation energies, Huang–Rhys factors, light, barriers and cross-sections. Cross-sections follow Alkauskas, Yan and Van de Walle (Phys. Rev. B 90, 075202), on each method's anharmonic curves. All take HSE06's electron–phonon coupling with the bands within 26 meV of the edge, uncorrected for the cell's charge, and a point charge's Sommerfeld factor at HSE06's harmonic mean mass. That analysis is by our own code. There is no spin–orbit coupling, dispersion term, vibrational entropy or narrowing of the gap by vibrations.", "lab_check": {"result": "This kind missed most of the marks that were set before it was compared with measurements. Only its levels passed. The figures are HSE06's, mostly for Si, Ge and GaN, and no gate oxide or silicon nitride was checked.", "levels": "Passed in HSE06 and DD-r²SCAN, and missed in the other two. 55 of 57 were found, and missed by 0.13 eV on average (10% of the gap), and by up to 0.67. DD-r²SCAN's missed by 0.13, HISS's by 0.18 and r²SCAN's by 0.28. Differences within a host missed by 0.14 eV, which is 90% of their mean size, though those over 0.2 eV had the right sign in 93% of pairs. The only three in oxides (Ga₂O₃ and ZnO) were all about 0.4 eV too shallow (34 to 71% of their depth). HSE06's gaps of GaN and AlN are 8% too narrow, and the other hybrids' 5 to 16% too wide. Oxides' gaps may be further off.", "relaxation_energies": "Missed. 20 were too large by 0.17 eV on average (53% of the measured mean), as an offset and not a factor, and the other hybrids' were larger still. In GaN about 0.07 eV of that comes from how the measured ones are defined. Changes within a host were good to 28%, and those over 0.1 eV had the right sign in 96% of pairs. Ten phonon energies were 37% too low, largely as they leave out the ions beyond the cell.", "light": "Missed. All 16 energies were too low, by 0.45 eV on average (17%; DD-r²SCAN's missed by 12% and HISS's by 11%) and by up to 1.3 in ZnO, though changes over 0.2 eV within a host all had the right sign. Ten widths in GaN were within 11% on average, but their order was unreliable.", "cross_sections": "Missed badly. 30 of 44 got a value. The 16 that release under three times their relaxation energy were off by a median factor of 10, and by up to 10⁵. The other 14 were off by a median factor of about 6,000, and by up to 10¹⁰ or more, nearly all too low, as were all 7 at attractive centres.", "barriers": "Missed. The cross-sections' own had a value for only 11, which missed by 0.02 eV on average, or as much as their size. Of the 16 classical barriers on the curves, 8 were under 0.1 eV, and the rest were 0.12 to 2.3 eV. So a high barrier or a small cross-section here doesn't show that the real capture is slow."}, "known_error": "A random sample, of 69 levels of 25 defects, was repeated in HSE06 in a cell about twice as large, at one k-point. In gaps over 2 eV the levels moved by 0.3% of the gap on average, the relaxation energies by 1.5% of their mean and the barriers by 5% of theirs. In narrower gaps those were 1.3%, 7% and 27%, the last mostly in a few cases. Cross-sections typically moved under twofold, but at worst by over 10⁵ (in Ge). By the later, fuller set of those repeats, about one in nine distances between the minima, and one in seven Huang–Rhys factors, moved by 10% or more. Searching 26 crossings in all coordinates changed their barriers by about 20% of their mean, and lowered 5 by over 0.1 eV. In a small cell, VASP's HSE06 repeated 172 sums of the two relaxation energies to 0.3% of their mean in the wider gaps, and to 0.5% in the narrower. In one more it ended in another electronic state, and was 55% higher. A barrier that rests on an extended curve is rough. Searching 61 defects again, with three times the random moves, found a lower state at 7 of their 183 stable charges (4%).", "definitions": "Q is the mass-weighted distance along the straight line from the higher charge's minimum (x = 0) to the lower's (x = 1). A charge's relaxation energy is its energy at the other's structure above its own minimum. Its phonon energy is from the cell's curvature along Q about that minimum, and its Huang–Rhys factor counts the phonons in its relaxation. A barrier on the curves is the least classical energy at which the two states meet, with the carrier at its band's edge. Tunnelling or a crossing off the line can make a real activation energy far lower, and a repulsive centre's field adds to it. Marcus's is (released − λ)²/4λ, for the mean relaxation energy λ, where the two are within twofold. A capture is inverted if it releases more than the final charge's relaxation energy. Light's energies are vertical ones, between the level and that band's edge. They're given where they lie in the gap and both charges keep the carrier on the defect, and don't show that it glows. A width is at half height, for a Gaussian. It takes one vibration along the line for all those in the cell, and so is narrower than they would give wherever soft and stiff ones both take part. A cross-section is for direct capture by many phonons alone, into one final structure, and is the coefficient over √(3kT/m), with the density-of-states mass. It leaves out capture through excited or hydrogen-like states, other vibrations, Auger capture and light, so a real one can be far larger. The carrier is taken to be in its band, though many oxides trap holes by themselves. A host's atom between the sites, with an empty site beside it, has sometimes just swung aside by about 1 Å, with its bonds whole. A small v is a vacancy.", "notes_with_values_in_HSE06_unless_they_name_another_method": ["Some of these results are doubtful; see the notes after them."], "band_gap_eV": {"HSE06": 3.14, "DD-r²SCAN": 3.5, "HISS": 3.68, "r²SCAN": 2.61}, "level_above_valence_band_eV": {"HSE06": 2.89, "DD-r²SCAN": 2.96, "HISS": 3.25, "r²SCAN": 2.4}, "distance_between_the_minima_u½Å": {"HSE06": 1.44, "DD-r²SCAN": 1.5, "HISS": 1.51, "r²SCAN": 1.45}, "longest_move_of_an_atom_Å": {"HSE06": 0.25, "DD-r²SCAN": 0.26, "HISS": 0.26, "r²SCAN": 0.25}, "part_of_each_relaxation_energy_from_ions_beyond_the_cell_eV": 0.09, "states": [{"charge": 0, "net_spin_μB": 0, "structure_in_HSE06": "One Cl lies on a 4-fold site of C, with 3 Si at 2.22 to 2.61 Å and 1 Al at 2.28 Å. One Al lies 0.35 Å from a 4-fold site of Si, with 3 C at 1.91 to 1.92 Å and 1 Cl at 2.28 Å. Those two atoms are 2.28 Å apart. Of the host's other atoms, these have drawn together: Si–Si from 3.08 to 2.48 Å, Si–Si from 3.08 to 2.46 Å and Si–Si from 3.08 to 2.47 Å.", "relaxation_energy_eV": {"HSE06": 0.7, "DD-r²SCAN": 0.78, "HISS": 0.82, "r²SCAN": 0.66}, "phonon_energy_meV": {"HSE06": 53, "DD-r²SCAN": 54, "HISS": 55, "r²SCAN": 53}, "Huang_Rhys_factor": {"HSE06": 12.0, "DD-r²SCAN": 14.0, "HISS": 14.0, "r²SCAN": 12.0}}, {"charge": -1, "net_spin_μB": 1, "structure_in_HSE06": "One Cl lies on a 4-fold site of C, with 3 Si at 2.17 to 2.60 Å and 1 Al at 2.25 Å. One Al lies 0.30 Å from a 4-fold site of Si, with 3 C at 1.92 Å and 1 Cl at 2.25 Å. Those two atoms are 2.25 Å apart. Of the host's other atoms, these have drawn together: Si–Si from 3.08 to 2.49 Å, Si–Si from 3.08 to 2.47 Å and Si–Si from 3.08 to 2.47 Å.", "relaxation_energy_eV": {"HSE06": 0.53, "DD-r²SCAN": 0.64, "HISS": 0.66, "r²SCAN": 0.54}, "phonon_energy_meV": {"HSE06": 47, "DD-r²SCAN": 50, "HISS": 51, "r²SCAN": 47}, "Huang_Rhys_factor": {"HSE06": 10.0, "DD-r²SCAN": 12.0, "HISS": 12.0, "r²SCAN": 10.0}}], "electron_capture": {"reaction": "Al_Si–Cl_C(0) + e⁻ → Al_Si–Cl_C(-1)", "centre": "neutral", "energy_released_eV": {"HSE06": 0.25, "DD-r²SCAN": 0.54, "HISS": 0.43, "r²SCAN": 0.21}, "barrier_on_the_curves_eV": {"HSE06": 0.05, "DD-r²SCAN": 0.01, "HISS": 0.03, "r²SCAN": 0.07}, "Marcus's_barrier_eV": {"HSE06": 0.05, "DD-r²SCAN": 0.01, "HISS": 0.03, "r²SCAN": 0.06}, "absorbed_light_that_frees_the_carrier_eV": {"HSE06": 0.96, "DD-r²SCAN": 1.32, "HISS": 1.25, "r²SCAN": 0.87}, "no_cross_section": "No usable electron–phonon coupling was obtained."}, "hole_capture": {"reaction": "Al_Si–Cl_C(-1) + h⁺ → Al_Si–Cl_C(0)", "centre": "attractive", "energy_released_eV": {"HSE06": 2.89, "DD-r²SCAN": 2.96, "HISS": 3.25, "r²SCAN": 2.4}, "barrier_on_the_curves_eV": {"HSE06": "not found, as the level stops moving", "DD-r²SCAN": "not found, as the level stops moving", "HISS": "not found, as the level stops moving", "r²SCAN": "not found, as the level stops moving"}, "Marcus's_barrier_eV": {"HSE06": 2.09, "DD-r²SCAN": 1.79, "HISS": 2.14, "r²SCAN": 1.36}, "emitted_light_eV": {"HSE06": 2.18, "DD-r²SCAN": 2.18, "HISS": 2.44, "r²SCAN": 1.74}, "its_width_at_0_K_eV": {"HSE06": 0.45, "DD-r²SCAN": 0.48, "HISS": 0.5, "r²SCAN": 0.38}, "no_cross_section": "The curves give none."}, "agreement_between_methods": {"the_level_lies": {"in the gap's upper half": "HSE06, DD-r²SCAN, HISS and r²SCAN"}, "the_electron's_capture_is": {"not inverted": "HSE06, DD-r²SCAN, HISS and r²SCAN"}, "the_hole's_capture_is": {"inverted": "HSE06, DD-r²SCAN, HISS and r²SCAN"}, "range_of_λ_among_the_hybrids_as_percent_of_its_mean": 17}, "atoms_in_HSE06": {"orbital_that_takes_the_carrier": "By Löwdin's projections at x = 0.5 and one k-point, which can make like atoms differ, it has 32% on Si1 (mostly p), and 22% on the half of the atoms that is furthest from the defect.", "bonds_and_near_distances_that_change_most_Å_from_0_to_-1": ["Si1–Cl1 2.220 → 2.466", "Si1–Si3 2.867 → 2.646", "Si1–Si4 2.866 → 2.647", "Si1–Si5 2.850 → 2.631", "Si2–Cl1 2.225 → 2.167", "Cl1–Al1 2.280 → 2.247"], "columns": "atom | place at x = 0, in Å from the defect's middle | move to x = 1, in Å | moments at x = 0 and 1, in μB | Bader charges likewise", "nearest_atoms": ["Cl1 | -0.93 -0.54 -0.37 | -0.01 0.01 0.00 | 0.00 0.02 | -0.94 -0.92", "Al1 | 0.93 0.54 0.37 | -0.04 -0.02 -0.01 | 0.00 0.00 | 2.37 2.38", "C1 | 2.29 -0.56 -0.40 | 0.00 0.00 0.01 | 0.00 0.00 | -2.92 -2.92", "C2 | 0.65 2.27 -0.40 | 0.00 0.00 0.01 | 0.00 0.00 | -2.92 -2.92", "C3 | 0.65 0.39 2.26 | 0.00 0.00 0.00 | 0.00 0.00 | -2.92 -2.92", "Si1 | -0.89 -0.51 -2.59 | 0.00 0.00 -0.25 | 0.00 0.26 | 2.84 2.43", "Si2 | -2.72 0.55 0.38 | 0.04 -0.02 -0.01 | 0.00 0.00 | 2.84 2.86", "Si3 | -0.90 -2.31 -4.82 | 0.00 0.03 0.02 | 0.00 0.07 | 2.86 2.84", "Si4 | -2.45 0.38 -4.83 | 0.02 -0.01 0.02 | 0.00 0.07 | 2.86 2.84", "Si5 | 0.66 0.38 -4.81 | -0.02 -0.01 0.02 | 0.00 0.07 | 2.86 2.84"]}, "curves_in_HSE06": {"columns": "x | Q in u½Å | the cell's energy in eV above its own minimum, of Al_Si–Cl_C(0) | of Al_Si–Cl_C(-1). Brackets mark a point that the curve leaves out, as one charge's electrons are changing their state there or before it, and a dash one that wasn't obtained.", "points": ["-1.67 | -2.41 | 2.648 | –", "-1.29 | -1.86 | 1.438 | –", "-0.89 | -1.28 | 0.630 | –", "-0.46 | -0.67 | 0.157 | (0.670)", "0.00 | 0.00 | 0.000 | 0.444", "0.25 | 0.36 | 0.042 | 0.267", "0.50 | 0.72 | 0.162 | 0.126", "0.75 | 1.08 | 0.356 | 0.033", "1.00 | 1.44 | 0.614 | 0.000", "1.52 | 2.19 | (1.196) | 0.167", "1.97 | 2.84 | (1.718) | 0.622", "2.42 | 3.50 | (2.382) | (0.941)", "3.63 | 5.24 | – | (4.190)"]}, "host_crystal": {"primitive_cell_Å": ["3.0779 0.0000 0.0000", "-1.5390 2.6655 0.0000", "0.0000 0.0000 10.0772"], "supercell_matrix": [[0, 4, 0], [2, -1, -1], [-5, -2, 0]], "nearest_image_Å": 12.3, "means_over_directions_in_r²SCAN": {"optical_permittivity": 6.64, "static_permittivity": 10.0, "mean_longitudinal_optical_phonon_meV": 121}, "masses_of_one_band_and_valley_in_HSE06": {"electron": {"density_of_states": 0.35, "harmonic_mean": 0.34}, "hole": {"density_of_states": 1.6, "harmonic_mean": 0.68}}}, "notes_on_the_results": {"notes_with_values_in_HSE06_unless_they_name_another_method": ["This Al_Si–Cl_C(0) lies 0.03 eV above the lowest that was found at that charge, which lies on the hexagonal site of C and the hexagonal site of Si. The level between the two charges' lowest states, which needs a change of site, is at 2.91 eV from the valence band's edge.", "At the other charge's structure Al_Si–Cl_C(0) has a lower electronic state than the one whose values are given: by 0.14 eV in HSE06 (net spin 0 μB), 0.28 eV in DD-r²SCAN (net spin 2 μB) and 0.20 eV in r²SCAN (net spin 0 μB).", "In HSE06, DD-r²SCAN, HISS and r²SCAN the level stops moving along the line before it reaches the valence band. An excited state, which an extended curve may follow, or other motions could still take it there, so this doesn't show that holes are captured slowly.", "In r²SCAN part of the carrier's orbital lies far from the defect's middle, so its values may depend on the cell's size."]}, "run_times": ["HSE06 relaxation and search for lower electronic states in our DFT code, 3 runs (160 atoms): 21 to 32 s each on one H100.", "HSE06 in our DFT code: both charges' relaxations, the points of both curves, and the searches for lower electronic states (160 atoms): 204 s on one H100.", "HSE06 relaxation of the perfect supercell, and band edges in the primitive cell, in our DFT code (160 atoms): 12 s on one H200.", "HSE06 electron–phonon couplings with the band edges in our DFT code (160 atoms): 62 s on one H100.", "DD-r²SCAN in our DFT code: both charges' relaxations, the points of both curves, and the searches for lower electronic states (160 atoms): 216 s on one H100.", "DD-r²SCAN relaxation of the perfect supercell, and band edges in the primitive cell, in our DFT code (160 atoms): 15 s on one H100.", "HISS in our DFT code: both charges' relaxations, the points of both curves, and the searches for lower electronic states (160 atoms): 230 s on one H100.", "HISS relaxation of the perfect supercell, and band edges in the primitive cell, in our DFT code (160 atoms): 33 s on one H200.", "r²SCAN in our DFT code: both charges' relaxations, the points of both curves, and the searches for lower electronic states (160 atoms): 940 s on 32 vCPUs (AMD EPYC 9755).", "r²SCAN relaxation of the perfect supercell, and band edges in the primitive cell, in our DFT code (160 atoms): 17 s on 32 vCPUs (AMD EPYC)."]}